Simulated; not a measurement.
{"formula": "CdV3O7", "space_group": "Pnma", "property": "band gap", "method": {"name": "HSE06, without phonons or spin–orbit coupling", "program": "dft", "known_error": "In our tests on seven magnetic oxides of Ti or V, HSE06's gap was 0.9 to 2.2 eV wider than the measured one."}, "notes": ["The least direct gap is taken within one spin.", "HSE06's band edges were sought on its k-mesh, at points where the ground state's bands lie at or near their edges, and where its own levels pointed to a narrower gap. So a place that symmetry doesn't fix is usually taken from those bands, and is only rough.", "Excitations within a partly filled d shell can absorb light far below this gap.", "Coordinates of k are in the reciprocal axes of the conventional cell.", "The remaining notes are on the crystal's structure and ground state.", "r²SCAN+U can choose the wrong magnetic order, or give one to a crystal that really has none.", "A U can give moments to a compound with one d electron that really has none, as it does the metal SrVO₃, and VO₂, whose ions really pair."], "structure": {"cell": {"a": 10.372, "b": 10.285, "c": 5.277}, "sites": [["Cd", "4c", 0.0812, 0.25, 0.1912], ["V", "4c", 0.2891, 0.25, 0.7053], ["V", "8d", 0.1843, 0.5226, 0.7139], ["O", "4c", 0.4448, 0.25, 0.6889], ["O", "8d", 0.0365, 0.5737, 0.7317], ["O", "8d", 0.2203, 0.119, 0.4725], ["O", "8d", 0.2246, 0.1193, 0.9488]], "relaxed_in": "r²SCAN+U (U = 1 eV on V)", "starting_structure": "a calculated one from the Materials Project"}, "values": {"band_gap_eV": 3.42, "gap_type": "indirect", "valence_top_at": "zone-boundary point k = (0, 0, 0.5)", "conduction_bottom_at": "near k = (0, 0, 0.33)", "least_direct_gap_eV": 3.45, "least_direct_gap_at": "near k = (0, 0, 0.37)", "sizes_of_the_largest_moments_within_atomic_spheres_μB": {"V": 0.71}}, "ground_state": {"method": "r²SCAN+U", "program": "dft", "energy_above_hull_meV_per_atom": 8, "band_gap_eV": 1.87, "magnetic_order": "ferromagnetic"}, "notes_on_the_results": {"notes": ["At their nearest, the two edges' k-points lie 0.20 Å⁻¹ apart.", "Both edges belong to the majority spin."]}, "run_times": {"this_property": ["HSE06 single point with band energies (44 atoms, 12 k-points, bands at 7 k-points, spin-polarised): 87 s on 32 vCPUs (AMD EPYC)."]}}